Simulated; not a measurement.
{"formula": "C13H9Fe2NO6S", "space_group": "P-1", "property": "effective masses", "method": {"name": "r²SCAN+rVV10 without spin–orbit coupling or phonons, as the bare bands' conductivity masses, averaged over each edge's carriers at 300 K", "program": "The DFT code and BoltzTraP2 26.3.1"}, "notes": ["A carrier's mass is the harmonic mean over directions.", "The distance to the next band is the least at one k-point, among the states within 0.1 eV of the edge.", "A density-of-states mass gives the effective density of states at 300 K, and can lie under the conductivity mass where a band isn't parabolic.", "Values are capped at 50 mₑ. A heavier mass is only rough, and the interpolation's noise can make it far too light.", "Coordinates of k are in the reciprocal axes of the conventional cell.", "The remaining notes are on the crystal's structure and ground state.", "In a crystal of molecules, the gap in r²SCAN+rVV10 was typically 35 to 45% narrower than by G₀W₀ in our tests."], "caution": "Some of these results are doubtful; see the notes after them.", "structure": {"cell": {"a": 7.774, "b": 8.133, "c": 12.375, "alpha": 97.61, "beta": 94.07, "gamma": 108.63}, "sites": [["N", "2i", 0.0637, 0.2098, 0.3], ["H", "2i", 0.0367, 0.3907, 0.425], ["H", "2i", 0.0346, 0.0637, 0.9167], ["H", "2i", 0.1417, 0.8898, 0.155], ["H", "2i", 0.1561, 0.2261, 0.7441], ["H", "2i", 0.1902, 0.8266, 0.4897], ["H", "2i", 0.2892, 0.1446, 0.5744], ["H", "2i", 0.3029, 0.6751, 0.0507], ["H", "2i", 0.4089, 0.7985, 0.1799], ["H", "2i", 0.4534, 0.2391, 0.9248], ["Fe", "2i", 0.2384, 0.3998, 0.2293], ["Fe", "2i", 0.5056, 0.2826, 0.2193], ["C", "2i", 0.0089, 0.0392, 0.2532], ["C", "2i", 0.0093, 0.7474, 0.6094], ["C", "2i", 0.08, 0.9919, 0.1489], ["C", "2i", 0.0722, 0.4831, 0.1818], ["C", "2i", 0.117, 0.0911, 0.703], ["C", "2i", 0.1358, 0.8693, 0.5622], ["C", "2i", 0.1907, 0.0456, 0.6096], ["C", "2i", 0.3361, 0.5514, 0.3491], ["C", "2i", 0.3389, 0.5664, 0.6741], ["C", "2i", 0.3545, 0.817, 0.8532], ["C", "2i", 0.4172, 0.5384, 0.1527], ["C", "2i", 0.433, 0.1291, 0.3066], ["C", "2i", 0.4219, 0.7043, 0.1118], ["O", "2i", 0.0296, 0.4524, 0.8505], ["O", "2i", 0.2332, 0.4651, 0.6077], ["O", "2i", 0.2612, 0.8803, 0.8981], ["O", "2i", 0.3832, 0.0274, 0.3639], ["O", "2i", 0.4041, 0.6551, 0.4264], ["O", "2i", 0.453, 0.5176, 0.8661], ["S", "2i", 0.2414, 0.1793, 0.1052]], "relaxed_in": "r²SCAN+rVV10", "starting_structure": "a measured one from the Crystallography Open Database"}, "values": {"electron_mass_mₑ": 12, "electron_masses_by_direction_mₑ": {"at 8° from b": 5.4, "at 26° from the normal to the bc plane": 17, "at 18° from the normal to the ab plane": "over 50"}, "electron_density_of_states_mass_mₑ": 8.4, "effective_density_of_conduction_states_at_300_K_per_cm3": 6.1e+20, "conduction_bottom_at": "near k = (0.42, −0.53, 0.41)", "distance_to_the_next_conduction_band_eV": 0.0, "hole_mass_mₑ": "over 50", "hole_masses_by_direction_mₑ": {"at 22° from the normal to the bc plane": "over 50", "at 5° from [1−1−1]": "over 50", "at 18° from [01−1]": "over 50"}, "hole_density_of_states_mass_mₑ": 20, "effective_density_of_valence_states_at_300_K_per_cm3": 2.2e+21, "valence_top_at": "near k = (0.42, −0.53, 0.41)", "distance_to_the_next_valence_band_eV": 0.03}, "ground_state": {"method": "r²SCAN+rVV10", "program": "dft", "energy_above_hull_meV_per_atom": 296, "magnetic_order": "none"}, "notes_on_the_results": {"notes": ["Electrons, whose edge lies at a point near k = (0.42, −0.53, 0.41): 5.41 mₑ at 8° from b, 17.3 at 26° from the normal to the bc plane and 62 at 18° from the normal to the ab plane, with a harmonic mean of 11.6. Their density-of-states mass, with all bands and valleys, is 8.43 mₑ. At the edge's own wavevector, the next band lies 0.11 eV higher. Among the states within 0.1 eV of the edge, that vertical distance falls to zero.", "Holes, whose edge lies at a point near k = (0.42, −0.53, 0.41): 260 mₑ at 22° from the normal to the bc plane, 270 at 5° from [1−1−1] and 460 at 18° from [01−1], with a harmonic mean of 310. Their density-of-states mass, with all bands and valleys, is 19.8 mₑ. At the edge's own wavevector, the next band lies 0.06 eV lower. Among the states within 0.1 eV of the edge, that vertical distance falls to about 0.03 eV.", "HSE06 puts the conduction bottom at zone-boundary point k = (0, 0.5, 0), so the electrons' masses may differ from these.", "HSE06 puts the valence top near k = (0.33, −0.5, 0.33), so the holes' masses may differ from these.", "The remaining notes are on the crystal's structure and ground state.", "Its volume ends 8% smaller than in the measured structure from which it began. The calculation leaves out thermal and zero-point expansion."], "on_the_method": {"known_error": "We have no test on crystals of molecules or on bands as narrow as its electrons' and holes', whose masses depend strongly on the functional, and whose real carriers often hop as small polarons."}}, "run_times": {"this_property": ["r²SCAN+rVV10 single point with band energies, 5 runs (64 atoms, 18 k-points): from 15 s (bands at 1 k-point) to 2.1 min (bands at 320 k-points) on 16 vCPUs, summing to 5.7 min.", "BoltzTraP2, band interpolation and Boltzmann transport (64 atoms, 7 bands, 223 irreducible k-points): 3 s on 4 vCPUs (Intel Xeon).", "Together these used 91 vCPU-minutes."]}}